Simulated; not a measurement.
{"series": "A radical breaks one of a surface atom's bonds (the etchant: H; the surface: Si(100)-(2×1), with one Br on each dimer atom; the site: 1; the atom's end groups at first: Br; the atom that the radical attacks: the reacting one; the kind of bond: one to the solid; the earlier steps' gas: Br₂)", "what_changes": "the number of earlier steps on that atom, and where an atom has unlike bonds the one that breaks", "about": "These values are gathered from the members' own records, and the series may have further members that aren't given here. A pair of members is compared in the methods that have both. The methods disagree on it if two put it in opposite orders, each by more than any stated margin, and it's otherwise too close to tell if one is within that margin. Signs are counted likewise. A percentage is null where the mean size is within the margin. Agreement between methods doesn't show that they're right.", "quantities": [{"quantity": "the adsorption energy, in eV", "methods_and_checks": [{"for": ["0, (*Si)₂(*SiBr)SiBr, bond to *Si (a back bond)"], "about": "Plane-wave PAW DFT on slabs in the DFT code, with no zero-point terms. A learned potential proposed the structures, r²SCAN+rVV10 converged them, and any other method is a single point on those. For five abstractions of H from silanes and germane by H or Br atoms in the gas, whose measured activation energies are 0.03 to 0.22 eV, r²SCAN+rVV10 and HSE06-D3(BJ) gave no barrier, and CCSD(T) on r²SCAN+rVV10's paths was 67% too low, so all missed our mark. The highest step of one atom's removal didn't predict the measured activation energies of eight whole etches of Si and SiO₂, and missed our mark. Three of those, all by halogens or their atoms, had a stage for which no path to a stable product was found, and the other five were off by 0.8 eV on average (about 80%). RPBE has no dispersion term, so can put a state that dispersion binds, as it does a large adsorbed molecule, far too high. The methods' agreement is therefore also counted without it. A value “on a cluster” is a hybrid's on the slab, corrected to the named method on a cluster that is cut from it, and so isn't independent of that hybrid's."}, {"for": ["0, (*Si)₂(*SiBr)SiBr, bond to *SiBr (a dimer bond)"], "about": "Plane-wave PAW DFT on slabs in the DFT code, with no zero-point terms. A learned potential proposed the structures, r²SCAN+rVV10 converged them, and any other method is a single point on those. For five abstractions of H from silanes and germane by H or Br atoms in the gas, whose measured activation energies are 0.03 to 0.22 eV, r²SCAN+rVV10 and HSE06-D3(BJ) gave no barrier, and CCSD(T) on r²SCAN+rVV10's paths was 67% too low, so all missed our mark. The highest step of one atom's removal didn't predict the measured activation energies of eight whole etches of Si and SiO₂, and missed our mark. Three of those, all by halogens or their atoms, had a stage for which no path to a stable product was found, and the other five were off by 0.8 eV on average (about 80%). RPBE has no dispersion term, so can put a state that dispersion binds, as it does a large adsorbed molecule, far too high. The methods' agreement is therefore also counted without it."}], "members": [{"member": "0, (*Si)₂(*SiBr)SiBr, bond to *Si (a back bond)", "note": "Its own record lists a doubt.", "r²SCAN+rVV10": -0.09, "CCSD(T) on a cluster": -0.03, "HSE06-D3(BJ)": -0.03, "rev-vdW-DF2": -0.08, "RPBE": 0.09, "ωB97M-V on a cluster": 0.0}, {"member": "0, (*Si)₂(*SiBr)SiBr, bond to *SiBr (a dimer bond)", "note": "Its own record lists a doubt. One of its states has partly filled levels, and so no true spin state.", "r²SCAN+rVV10": -0.09, "HSE06-D3(BJ)": -0.03, "rev-vdW-DF2": -0.08, "RPBE": 0.09}], "agreement": {"margin": 0.03, "all methods but CCSD(T) on a cluster and RPBE and ωB97M-V on a cluster": {"on_each_member's_sign": {"agree": 0, "disagree": 0, "too_close_to_tell": 2}, "on_each_pair's_order": {"agree": 0, "disagree": 0, "too_close_to_tell": 1}}, "all methods": {"on_each_member's_sign": {"agree": 0, "disagree": 2}, "on_each_pair's_order": {"agree": 0, "disagree": 0, "too_close_to_tell": 1}}, "HSE06-D3(BJ) against r²SCAN+rVV10": {"on_each_member's_sign": {"agree": 0, "disagree": 0, "too_close_to_tell": 2}, "on_each_pair's_order": {"agree": 0, "disagree": 0, "too_close_to_tell": 1}, "mean_difference": 0.06, "mean_absolute_difference_as_percent_of_the_mean_size": 66.7, "mean_absolute_difference_in_changes_between_members_as_percent_of_their_mean_size": null}, "rev-vdW-DF2 against r²SCAN+rVV10": {"on_each_member's_sign": {"agree": 2, "disagree": 0}, "on_each_pair's_order": {"agree": 0, "disagree": 0, "too_close_to_tell": 1}, "mean_difference": 0.01, "mean_absolute_difference_as_percent_of_the_mean_size": 11.1, "mean_absolute_difference_in_changes_between_members_as_percent_of_their_mean_size": null}, "RPBE against r²SCAN+rVV10": {"on_each_member's_sign": {"agree": 0, "disagree": 2}, "on_each_pair's_order": {"agree": 0, "disagree": 0, "too_close_to_tell": 1}, "mean_difference": 0.18, "mean_absolute_difference_as_percent_of_the_mean_size": 200.0, "mean_absolute_difference_in_changes_between_members_as_percent_of_their_mean_size": null}}}, {"quantity": "the reaction energy, in eV", "methods_and_checks": [{"for": ["0, (*Si)₂(*SiBr)SiBr, bond to *Si (a back bond)"], "about": "Plane-wave PAW DFT on slabs in the DFT code, with no zero-point terms. A learned potential proposed the structures, r²SCAN+rVV10 converged them, and any other method is a single point on those. For five abstractions of H from silanes and germane by H or Br atoms in the gas, whose measured activation energies are 0.03 to 0.22 eV, r²SCAN+rVV10 and HSE06-D3(BJ) gave no barrier, and CCSD(T) on r²SCAN+rVV10's paths was 67% too low, so all missed our mark. The highest step of one atom's removal didn't predict the measured activation energies of eight whole etches of Si and SiO₂, and missed our mark. Three of those, all by halogens or their atoms, had a stage for which no path to a stable product was found, and the other five were off by 0.8 eV on average (about 80%). RPBE has no dispersion term, so can put a state that dispersion binds, as it does a large adsorbed molecule, far too high. The methods' agreement is therefore also counted without it. A value “on a cluster” is a hybrid's on the slab, corrected to the named method on a cluster that is cut from it, and so isn't independent of that hybrid's."}, {"for": ["0, (*Si)₂(*SiBr)SiBr, bond to *SiBr (a dimer bond)", "1, (*Si)₂SiBr₂, bond to *Si (a back bond)"], "about": "Plane-wave PAW DFT on slabs in the DFT code, with no zero-point terms. A learned potential proposed the structures, r²SCAN+rVV10 converged them, and any other method is a single point on those. For five abstractions of H from silanes and germane by H or Br atoms in the gas, whose measured activation energies are 0.03 to 0.22 eV, r²SCAN+rVV10 and HSE06-D3(BJ) gave no barrier, and CCSD(T) on r²SCAN+rVV10's paths was 67% too low, so all missed our mark. The highest step of one atom's removal didn't predict the measured activation energies of eight whole etches of Si and SiO₂, and missed our mark. Three of those, all by halogens or their atoms, had a stage for which no path to a stable product was found, and the other five were off by 0.8 eV on average (about 80%). RPBE has no dispersion term, so can put a state that dispersion binds, as it does a large adsorbed molecule, far too high. The methods' agreement is therefore also counted without it."}], "members": [{"member": "0, (*Si)₂(*SiBr)SiBr, bond to *Si (a back bond)", "note": "Its own record lists a doubt.", "r²SCAN+rVV10": -0.8, "CCSD(T) on a cluster": -0.71, "HSE06-D3(BJ)": -0.74, "rev-vdW-DF2": -0.89, "RPBE": -0.49, "ωB97M-V on a cluster": -0.78}, {"member": "0, (*Si)₂(*SiBr)SiBr, bond to *SiBr (a dimer bond)", "note": "Its own record lists a doubt. One of its states has partly filled levels, and so no true spin state. It's to the lowest product found. The first search's product gives -0.89 eV in r²SCAN+rVV10.", "r²SCAN+rVV10": -1.24, "HSE06-D3(BJ)": -1.18, "rev-vdW-DF2": -1.31, "RPBE": -0.93}, {"member": "1, (*Si)₂SiBr₂, bond to *Si (a back bond)", "note": "Its own record lists a doubt. One of its site's halogens bridges two atoms. Its layer is crowded, and the value includes that strain or its relief. It's to the lowest product found. The lowest product also has Si41–Br73 formed, and Si52–Br81 parted, which its energy includes.", "r²SCAN+rVV10": -2.34, "HSE06-D3(BJ)": -2.18, "rev-vdW-DF2": -2.29, "RPBE": -2.11}], "agreement": {"margin": 0.03, "all methods but CCSD(T) on a cluster and RPBE and ωB97M-V on a cluster": {"on_each_member's_sign": {"agree": 3, "disagree": 0}, "on_each_pair's_order": {"agree": 3, "disagree": 0}}, "all methods": {"on_each_member's_sign": {"agree": 3, "disagree": 0}, "on_each_pair's_order": {"agree": 3, "disagree": 0}}, "HSE06-D3(BJ) against r²SCAN+rVV10": {"on_each_member's_sign": {"agree": 3, "disagree": 0}, "on_each_pair's_order": {"agree": 3, "disagree": 0}, "mean_difference": 0.0933, "mean_absolute_difference_as_percent_of_the_mean_size": 6.4, "mean_absolute_difference_in_changes_between_members_as_percent_of_their_mean_size": 6.5}, "rev-vdW-DF2 against r²SCAN+rVV10": {"on_each_member's_sign": {"agree": 3, "disagree": 0}, "on_each_pair's_order": {"agree": 3, "disagree": 0}, "mean_difference": -0.0367, "mean_absolute_difference_as_percent_of_the_mean_size": 4.8, "mean_absolute_difference_in_changes_between_members_as_percent_of_their_mean_size": 9.1}, "RPBE against r²SCAN+rVV10": {"on_each_member's_sign": {"agree": 3, "disagree": 0}, "on_each_pair's_order": {"agree": 3, "disagree": 0}, "mean_difference": 0.283, "mean_absolute_difference_as_percent_of_the_mean_size": 19.4, "mean_absolute_difference_in_changes_between_members_as_percent_of_their_mean_size": 5.2}}}]}